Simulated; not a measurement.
{"material": "amorphous Nb₃₀Ti₂₇Ta₂₆La₁₇ oxide", "family": "optical oxide films and glasses", "design": {"base": "Ti", "second": "Ta", "second_percent": 26, "third": "La", "third_percent": 17, "fourth": "Nb", "fourth_percent": 30}, "nominal_atomic_percent": {"La": 5.32, "Nb": 9.39, "O": 68.7, "Ta": 8.14, "Ti": 8.45}, "method": "The learned potential PET-MAD-S 1.6 cooled 6 melts of about 98 atoms (starting temperature 3400 to 4400 K) at 75 to 97 K/ps, with its pressure corrected to DFT's, to 45% of their starting temperature, and then to 300 K in a few ps. r²SCAN+rVV10 then relaxed each glass's atoms and volume at 0 K. Springs kept the hot anions from pairing. So fast a quench leaves more disorder than a real glass has, and the composition may really crystallise or unmix. VASP then calculated the cells in r²SCAN+rVV10 at one k-point, without spin. A cell counts as relaxed if no force is over 0.15 eV/Å. A learned potential proposes how the ions follow a strain or a field, and directions in which it slides are pinned. That can leave one cell's modulus a fifth too high. The moduli are Voigt's averages, an upper bound. Neighbours are counted within 1.32 times the cation's usual distance to its three nearest anions, and their means are over the cations. The mean bond length averages each kind of bond's median. The formation energy is from the elements' crystals and molecules, whose runs had their own cutoff and k-meshes, with no correction. The electrons' responses are plain r²SCAN's. The spectrum is of independent electrons on a finer mesh, with the empty bands raised by HSE06's shift. Tauc's line is fitted where α is 30,000 to 200,000 per cm, and no gap is given where it ends well below the cells' lowest transitions. The index is at 633 nm, from ε∞ in a finite field, with that spectrum's dispersion.", "check_against_measurements": {"summary": "Against measurements on dense films and bulk glasses of oxides and oxynitrides, this method's mean error, and its root-mean-square error in a change, were: density 1% low and 5% (45 cases); Young's modulus 18% low and 21% (29 cases); index 1% high and 3% (34 cases); dielectric constant κ 3% low and 37% (76 cases); Tauc gap 13% low and 23% (31 cases, and 1 with no value). Over amorphous materials of all sorts, they were 1% high and 2% for 50 bond lengths, and 1% high and 13% for 53 coordination numbers. No formation energy or thermal conductivity was compared.", "properties": {"density": {"bar": "met", "least_change_taken_as_resolved": "12%"}, "Young's modulus": {"bar": "missed, with an error in a change of 21% (23% among films), against a bar of 11% and 64% for predicting no change", "least_change_taken_as_resolved": "26%"}, "refractive index": {"bar": "missed, with an error in a change of 4.1% among films, against a bar of 3.5% and 19% for predicting no change", "least_change_taken_as_resolved": "7%"}, "dielectric constant κ": {"bar": "missed, with an error in a change of 37% (45% among films), against a bar of 15% and 90% for predicting no change", "least_change_taken_as_resolved": "57%"}, "Tauc gap": {"bar": "missed, with an error in a change of 23%, against a bar of 9% and 39% for predicting no change", "least_change_taken_as_resolved": "26%"}, "mean bond length": {"bar": "missed, with an error in a change of 2.7% among films, against a bar of 2% and 22% for predicting no change", "least_change_taken_as_resolved": "4%"}, "mean coordination number": {"bar": "missed, with an error in a change of 13% (15% among films), against a bar of 10% and 69% for predicting no change", "least_change_taken_as_resolved": "17%"}}}, "density_g_per_cm3": {"mean": 5.632, "standard_error": 0.071, "cells": 6}, "youngs_modulus_gpa": {"mean": 90.715, "standard_error": 1.294, "cells": 6}, "refractive_index": {"mean": 2.177, "standard_error": 0.02, "cells": 4}, "static_dielectric_constant": {"mean": 24.467, "standard_error": 1.439, "cells": 4}, "tauc_gap_ev": {"mean": 4.301, "standard_error": 0.054, "cells": 4}, "mean_coordination": {"mean": 6.033, "standard_error": 0.037, "cells": 6}, "mean_bond_length_angstrom": {"mean": 2.082, "standard_error": 0.007, "cells": 6}, "formation_energy_ev_per_atom": {"mean": -3.187, "standard_error": 0.004, "cells": 6}, "reuss_lower_bound_on_youngs_modulus_gpa": 81.74, "neighbours": {"La": {"O": {"number": 7.806, "median_distance_angstrom": 2.513}}, "Nb": {"O": {"number": 5.727, "median_distance_angstrom": 1.979}}, "O": {"La": {"number": 0.599, "median_distance_angstrom": 2.513}, "Nb": {"number": 0.78, "median_distance_angstrom": 1.979}, "Ta": {"number": 0.7, "median_distance_angstrom": 1.983}, "Ti": {"number": 0.668, "median_distance_angstrom": 1.919}}, "Ta": {"O": {"number": 5.896, "median_distance_angstrom": 1.983}}, "Ti": {"O": {"number": 5.4, "median_distance_angstrom": 1.919}}}, "spectrum": {"note": "Near and below the gap it includes the defect states that so fast a quench leaves.", "photon_energy_ev": [3.3, 3.8, 4.3, 4.8, 5.3, 5.8, 6.3, 6.8, 7.3], "epsilon_2": [0.0, 0.0, 0.031, 0.861, 2.786, 4.414, 5.251, 5.497, 5.438]}, "notes_on_the_results": {"remarks": ["HSE06's highest filled and lowest empty levels at Γ, which may be a defect's, lie 4.44, 4.03, 4.17, 4.32 eV apart in the cells. It puts the six levels on each side of the gap 1.14 eV further apart, on average, than r²SCAN does.", "Tauc's line is fitted to the cells' mean r²SCAN spectrum of independent electrons, raised by that much, where α is 30,000 to 200,000 cm⁻¹. α first reaches 10,000 cm⁻¹ at 4.45 eV and 100,000 cm⁻¹ at 4.90 eV.", "The cells' own indices are 2.215, 2.205, 2.145, 2.141, and those cells' mean density is 5.571 g/cm³."]}, "run_times": ["melt and quench on the learned potential PET-MAD-S 1.6 (with VASP's single points, to correct its pressure), 6 runs (96 to 102 atoms): 8,711 to 10,808 s each on 4 vCPUs (AMD EPYC).", "r²SCAN+rVV10 relaxation in VASP, 6 runs (96 to 102 atoms): 891 to 2,212 s each on 16 vCPUs (AMD EPYC, Intel Xeon).", "r²SCAN response to a field in VASP, 4 runs (96 to 102 atoms): 3,195 to 4,501 s each on 16 vCPUs (AMD EPYC, Intel Xeon).", "r²SCAN+rVV10 force constants in VASP, 4 runs (96 to 102 atoms): 849 to 1,607 s each on 16 vCPUs (AMD EPYC).", "r²SCAN+rVV10 elastic constants in VASP, 6 runs (96 to 102 atoms): 1,166 to 1,821 s each on 16 vCPUs (AMD EPYC, Intel Xeon).", "HSE06 levels in VASP, 4 runs (96 to 102 atoms): 169 to 472 s each on 16 vCPUs (AMD EPYC, Intel Xeon).", "r²SCAN optical spectrum in VASP, 4 runs (96 to 102 atoms): 1,141 to 1,254 s each on 16 vCPUs (AMD EPYC, Intel Xeon).", "r²SCAN response to a field in VASP (again, by damped steps, as the Born charges had missed their sum rule) (99 atoms): 7,347 s on 16 vCPUs (AMD EPYC)."]}